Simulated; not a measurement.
{"formula": "CaRhSi2", "space_group": "Cmcm", "property": "orbital make-up of the electronic states", "method": {"name": "r²SCAN, with Löwdin's projections of the states", "program": "our DFT code", "known_error": "In our tests on 61 crystals, our DFT code and VASP agreed within 0.05 eV on a centre and 1 point on a share nine times in ten, but another choice of orbitals often changes a share by 10 to 60% of itself, and typically moves a centre by 0.1 eV, or by 0.3 for an early metal's d and 0.7 for a metal's p."}, "notes": ["Our DFT code projects the states on free atoms' orbitals, made orthogonal by Löwdin's method, and our own script averages over energy, so counts and shares are approximate.", "A shell's centre is the mean energy of the middle 80% of its filled states, over all its element's atoms, and its marks are the means around their 10% and 90% points. Its count includes its share of the bonds, so a formally empty shell has one too.", "Energies are from the Fermi level, and states are counted down to −12 eV, or −17 for Si 3p. A shell may have gaps between its marks, so its centre is a mean and needn't be a level. Weight in a distant band can pull a mark far out, and the centre too.", "Densities of states are of both spins, and are converged to about 5%, except beside narrow peaks and in dips. Those at the Fermi level are averaged over about 0.1 eV, so beside a steep edge they take in its tail.", "The rest of the states lies in shells that aren't named, such as most elements' outer s, or in no orbital, as between the atoms. Most metals' empty p shells aren't projected on, so their neighbours' counts and shares take in part of that weight.", "The empty d shell of Ca is projected on for the shares, and not for the counts.", "The d shell of Ca is wide enough to take in part of the neighbours' states, so its weight at the Fermi level can be too high."], "caution": "The crystal's structure or ground state is in some doubt; see the notes after the results.", "values": {"filled_shells": {"Rh 4d": {"electrons_per_atom": 8.5, "centre_eV": -3.26, "lower_mark_eV": -5.4, "upper_mark_eV": -1.4}, "Si 3p": {"electrons_per_atom": 3.0, "centre_eV": -3.46, "lower_mark_eV": -7.1, "upper_mark_eV": -0.7}}, "states_at_the_fermi_level_per_eV_per_atom": 0.39, "mean_states_per_eV_per_atom_in_ranges_from_the_fermi_level": {"−1.5 to 0 eV": 0.43, "−0.3 to 0 eV": 0.4, "0 to 0.3 eV": 0.41, "0 to 1.5 eV": 0.39}, "shares_at_the_fermi_level_percent": {"Si 3p": 42, "Rh 4d": 25, "Ca 3d": 19, "the rest": 14}, "states_at_the_fermi_level_per_eV_per_atom_of_its_element": {"Ca 3d": 0.29, "Rh 4d": 0.39, "Si 3p": 0.33}}, "structure": {"cell": {"a": 4.296, "b": 17.222, "c": 3.925}, "sites": [["Ca", "4c", 0, 0.1044, 0.25], ["Rh", "4c", 0, 0.3226, 0.25], ["Si", "4c", 0, 0.4604, 0.25], ["Si", "4c", 0, 0.7537, 0.25]], "relaxed_in": "r²SCAN", "starting_structure": "a calculated one from the Open Quantum Materials Database"}, "ground_state": {"method": "r²SCAN", "program": "our DFT code", "energy_above_hull_meV_per_atom": 38, "magnetic_order": "none"}, "notes_on_the_results": {"notes": ["Within 1.5 eV of the Fermi level the density of states, per eV and atom and averaged over about 0.1 eV, is highest (0.46) at −0.70 eV. Within 1.5 eV of the Fermi level it is lowest (0.31) at the upper end of that range.", "The remaining notes are on the crystal's structure and ground state.", "The crystal lies 38 meV per atom above another structure of this formula, one from Alexandria in space group P2_1/m."]}, "run_times": {"this_property": ["Our DFT code, r²SCAN single point with density of states, 2 runs (8 atoms, 9×9×9 k-mesh, 4,352-point k-mesh for the density of states): 21 to 23 s each on 16 vCPUs (AMD EPYC).", "Of these, the runs added for the analysis of the shells (methods run: r²SCAN) used 6.1 vCPU-minutes.", "Of these, the runs added for the analysis of the Fermi level (methods run: r²SCAN) used 5.6 vCPU-minutes.", "A calculation may also rest on runs that weren't added for it."]}}